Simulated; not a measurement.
{"formula": "Zn2Al", "space_group": "P-3m1", "property": "Bader charges", "method": {"name": "r²SCAN, with Bader's analysis of the density", "program": "our DFT code", "known_error": "In our tests on over 100 crystals, our DFT code's and VASP's mean charges of an element differed by 0.01 e in the median, and by about 0.3 e at most, in perchlorates, where our DFT code's match a calculation with all the electrons."}, "notes": ["A Bader charge is not an oxidation state: in a salt it's usually smaller, and in an alloy it also counts how the atoms share the space.", "Our own script averages the atoms' charges, and gives any maximum of the density on a bond between two like atoms of a non-metal or metalloid to those atoms.", "Electrons between the atoms, as in an electride, count as an atom's unless the density has a maximum there."], "values": {"mean_charges_e": {"Zn": -0.21, "Al": 0.42}, "mean_basin_volumes_Å3": {"Zn": 15.5, "Al": 13.8}}, "structure": {"cell": {"a": 2.798, "c": 6.6}, "sites": [["Zn", "2d", "1/3", "2/3", 0.3373], ["Al", "1a", 0, 0, 0]], "relaxed_in": "r²SCAN", "starting_structure": "a calculated one from the Alexandria database"}, "ground_state": {"method": "r²SCAN", "program": "our DFT code", "energy_above_hull_meV_per_atom": 23, "magnetic_order": "none"}, "run_times": {"this_property": ["Our DFT code, r²SCAN single point with Bader charges (3 atoms, 5,819 k-points): 12 s on 4 vCPUs (AMD EPYC)."]}}